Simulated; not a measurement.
{"formula": "NiPdZn2", "space_group": "Fm-3m", "property": "Bader charges", "method": {"name": "r²SCAN, with Bader's analysis of the density", "program": "our DFT code", "known_error": "In our tests on over 100 crystals, our DFT code's and VASP's mean charges of an element differed by 0.01 e in the median, and by about 0.3 e at most, in perchlorates, where our DFT code's match a calculation with all the electrons."}, "notes": ["A Bader charge is not an oxidation state: in a salt it's usually smaller, and in an alloy it also counts how the atoms share the space.", "Our own script averages the atoms' charges, and gives any maximum of the density on a bond between two like atoms of a non-metal or metalloid to those atoms.", "Electrons between the atoms, as in an electride, count as an atom's unless the density has a maximum there."], "values": {"mean_charges_e": {"Ni": -0.13, "Pd": -0.6, "Zn": 0.37}, "mean_basin_volumes_Å3": {"Ni": 12.5, "Pd": 16.5, "Zn": 11.2}}, "structure": {"cell": {"a": 5.899}, "sites": [["Ni", "4a", 0, 0, 0], ["Pd", "4b", 0.5, 0.5, 0.5], ["Zn", "8c", 0.25, 0.25, 0.25]], "relaxed_in": "r²SCAN", "starting_structure": "a calculated one from the Alexandria database"}, "ground_state": {"method": "r²SCAN", "program": "our DFT code", "energy_above_hull_meV_per_atom": 55, "magnetic_order": "none"}, "run_times": {"this_property": ["Our DFT code, r²SCAN single point with Bader charges (4 atoms, 16×16×16 k-mesh): 18 s on 4 vCPUs (Intel Xeon)."]}}